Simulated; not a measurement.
{"formula": "TlNbTeO6", "space_group": "Ima2", "property": "refractive index and optical absorption", "method": {"name": "r²SCAN by independent particles, moved to HSE06's gap, without excitons, local fields, phonons or spin–orbit coupling", "program": "dft", "known_error": "In our tests on 54 crystals with direct gaps over 1.2 eV, it missed the refractive index measured below the gap by 3% on average, while Abbe numbers were about a quarter too high, and absorption near the edge was often only half the measured."}, "notes": ["If p, d or f levels of Tl and Te form a band edge, spin–orbit coupling mixes them, which can brighten a weak or forbidden transition, though not one that parity forbids, and can shrink the spread between polarisations.", "The onsets share the error of HSE06's gap. In our tests on 35 oxides of early transition metals to which it gave over 4 eV, HSE06's gap was always wider than the measured one, mostly an edge of absorption, by 1.0 eV on average.", "Coordinates of k are in the reciprocal axes of the conventional cell.", "The remaining notes are on the crystal's structure and ground state.", "In a wide-gap oxide of Ti, V, Nb, Ta, Mo or W, the gap in r²SCAN is typically 0 to 15% below the measured edge of absorption, by our tests."], "structure": {"cell": {"a": 7.218, "b": 10.221, "c": 7.446}, "sites": [["Tl", "4b", 0.25, 0.1224, 0], ["Nb", "4b", 0.25, 0.739, 0.1992], ["Te", "4a", 0, 0, 0.4255], ["O", "4b", 0.25, 0.0717, 0.4201], ["O", "4b", 0.25, 0.6818, 0.4306], ["O", "8c", 0.0554, 0.6226, 0.1088], ["O", "8c", 0.056, 0.6229, 0.7412]], "relaxed_in": "r²SCAN", "starting_structure": "a calculated one from the Materials Project"}, "values": {"refractive_index_at_long_wavelengths": 2.04, "electronic_permittivity": 4.16, "refractive_index_at_589_nm": 2.1, "refractive_index_at_589_nm_by_polarisation": {"along a": 2.06, "along b": 2.08, "along c": 2.14}, "birefringence_at_long_wavelengths": 0.072, "birefringence_at_589_nm": 0.081, "abbe_number": 26, "onset_of_direct_absorption_at_1_per_μm_eV": 4.52, "onset_above_band_gap_eV": 0.38, "onset_of_direct_absorption_at_10_per_μm_eV": 4.99, "direct_absorption_at_589_nm_per_μm": 0, "efficiency_of_an_ideal_solar_cell_0.5_μm_thick_by_direct_absorption_percent": 0.0}, "ground_state": {"method": "r²SCAN", "program": "dft", "energy_above_hull_meV_per_atom": 0, "magnetic_order": "none"}, "notes_on_the_results": {"notes": ["Every transition is moved up by 1.04 eV, which makes the least direct gap 4.40 eV, as in HSE06. The band gap in HSE06 is 4.14 eV, and without phonons nothing is absorbed between the two.", "The transition across r²SCAN's least direct gap, at the zone-boundary point k = (0.5, 0.5, 0), is forbidden or nearly so: its Kane energy 2|p|²/m is under 0.01 eV. The first transition at that point whose mean Kane energy is 1 eV or more lies 0.65 eV higher.", "Some polarisation reaches 1 per μm at 4.49 eV, and at 4.62 eV all of them do, a spread of 0.13 eV. By axis, it is first reached at 4.62 eV along a, 4.49 eV along b and 4.52 eV along c.", "Up to 11 eV, the mean ε₂, smoothed by 0.1 eV, has peaks of 5.9 at 6.2 eV and 4.1 at 8.6 eV."]}, "run_times": {"this_property": ["HSE06 single point with band energies (18 atoms, 3×3×3 k-mesh, bands at 7 k-points): 16 s on 16 vCPUs (AMD EPYC 9R45).", "r²SCAN single point with independent-particle optics (18 atoms, 4×4×4 k-mesh, 146 bands, k·p interpolation between the k-points): 2.1 min on 4 vCPUs (Intel Xeon).", "r²SCAN single point with independent-particle optics (18 atoms, 4×4×4 k-mesh, 1 k-point for the optics, 40 empty bands): 41 s on 4 vCPUs (Intel Xeon).", "Together these used 15 vCPU-minutes."]}}